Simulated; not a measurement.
{"formula": "CaFeB", "space_group": "P4/nmm", "property": "optical response and colour of a metal", "method": {"name": "r²SCAN+rVV10", "program": "dft", "known_error": "In our tests on 21 metals, its reflectance near 633 nm missed the measured one by 4 percentage points in the median, but by 19 to 28 in copper, TiN and AuAl₂, and in an earlier test by 38 in VN."}, "notes": ["The spectrum is that of independent particles, without local fields or spin–orbit coupling. The free electrons' damping isn't calculated, but taken as 0.1 eV. The transitions between bands are smeared by 0.1 eV, and their lifetimes, which would smooth peaks and dips, are left out.", "A reflectance is a flat surface's at normal incidence, and the colour is that of its mirror reflection in daylight. They and ε are means over polarisations. The film is free-standing and has that mean ε, and the sunlight is AM1.5G. The sphere is far smaller than the wavelength, and a value for a range is a mean over photon energy. The dip is the lowest clear local minimum from 390 to 750 nm, and its place is only rough.", "These are the figures of the magnetic order that is given, and can change much with that order. The plasma energy and colour can be far off if the moments are false. Local fields would change ε most for light polarised perpendicular to its layers.", "The lowest plasmon is taken as the first energy at which ε₁ rises through zero with an ε₂ under 2, or under 5 if that zero is sharp. The strongest peak of energy loss can lie far higher. Over 8 eV ε₁ often grazes zero, so the plasmon can be many eV wide, and another zero could have counted. Its energy hasn't been tested against measurement.", "The remaining notes are on the crystal's structure and ground state.", "r²SCAN puts the magnetic metals Cr, Fe and Co too low in energy beside many of their compounds, so one that has been made can seem unstable, most of all where that element is among its competing phases.", "r²SCAN+rVV10 can give a metal moments that are too large, or that the real one lacks, and can choose the wrong order."], "caution": "The crystal's structure or ground state is in some doubt; see the notes after the results.", "values": {"unscreened_plasma_energy_of_free_electrons_eV": 2.74, "least_unscreened_plasma_energy_over_polarisations_eV": 1.34, "polarisation_of_plasmon_and_onset": "across c", "lowest_plasmon_eV": 11.0, "interband_onset_eV": null, "reflectance_percent": {"450 nm": 36, "550 nm": 34, "633 nm": 36, "650 nm": 37}, "permittivity_at_633_nm": {"ε1": 1.0, "ε2": 7.8}, "dip_in_reflectance": {"wavelength_nm": 570, "reflectance_percent": 34}, "interband_ε2": {"0.5 eV": 36, "0.75 eV": 21, "1 eV": 23, "1.25 eV": 17, "1.5 eV": 11, "2 eV": 7.7, "3 eV": 6.2, "5 eV": 4.8}, "colour_CIELAB": {"L*": 66, "a*": 0, "b*": -1, "C*": 1}, "sunlight_absorbed_by_an_opaque_piece_percent": 54, "daylight_through_a_10_nm_film_percent": 47, "width_of_hyperbolic_range_eV": 0.0, "absorption_of_a_small_sphere_in_water_um2_per_um3": {"400 to 700 nm": 24, "700 to 1350 nm": 11}, "mean_interband_ε2_from_800_to_2500_nm": 21}, "structure": {"origin_choice": 2, "cell": {"a": 3.609, "c": 8.094}, "sites": [["Ca", "2c", 0.25, 0.25, 0.2932], ["Fe", "2a", 0.75, 0.25, 0], ["B", "2c", 0.25, 0.25, 0.898]], "relaxed_in": "r²SCAN+rVV10", "starting_structure": "a calculated one, made by putting other elements into a structure from the Materials Project or the Crystallography Open Database and relaxing it with the learned potential PET-OMat"}, "ground_state": {"method": "r²SCAN+rVV10", "program": "dft", "energy_above_hull_meV_per_atom": 90, "magnetic_order": "ferromagnetic", "kind_of_order_is_decided_in_this_method": false}, "notes_on_the_results": {"notes": ["The free electrons' plasma energy is 2.74 eV (3.2 across c and 1.3 along c). The plasmon is given for light polarised across c, where the crystal conducts best. That polarisation's ε₁ first rises through zero at 1.94 eV, but with an ε₂ of 8.2 that is too damped to count as a plasmon. The lowest zero that is sharp, or has little loss, is the plasmon at 11.00 eV.", "Up to 8 eV, the mean ε₂ of the transitions between bands has local peaks of 7.5 at 4.4 eV and 5.0 at 7.0 eV. For light polarised across c, the ε₂ of the transitions between bands is already over 1 at 0.3 eV, the lowest energy that is looked at, so no onset is given. A clear window, in which it stays under 1 just above the plasmon, is looked for only where the plasmon lies under 5 eV.", "At 633 nm, depending on the polarisation, it reflects 38% across c and 31% along c, a contrast of 7 points.", "The absorption of a small sphere of it in water has no strong, clear peak between 0.5 and 5 eV, but rises to 77 μm² per μm³ by 5 eV. The sphere's plasmon needs ε₁ near −3.5 and a small ε₂.", "From 4.41 eV to 5.74 eV, ε₁ is negative for one polarisation and positive for another, and that is the widest of several such stretches. But to count as hyperbolic it has to be larger in size than ε₂ in both, and no such range is 0.05 eV wide. Within that stretch it comes nearest at 5.08 eV, where ε is −1.7 + 4.5i across c and 3.5 + 4.8i along c.", "The remaining notes are on the crystal's structure and ground state.", "The magnetic order is undecided, since the lowest states are too close to rank with confidence."]}, "run_times": {"this_property": ["r²SCAN+rVV10 single point with independent-particle optics (6 atoms, 784 k-points, 196-point k-mesh for the optics, 83 bands, k·p interpolation between the k-points, spin-polarised): 61 s on 4 vCPUs (AMD EPYC)."]}}